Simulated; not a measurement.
{"formula": "LiHSO4", "space_group": "P2_1/c", "property": "surface energy and band edges", "of": {"face": "(0 1 0)", "termination": "LiO, with O at 0.47 Å beneath it as cut"}, "method": {"name": "r²SCAN+rVV10 on a slab, with HSE06 for the band edges that are marked so", "program": "dft", "known_error": "In our tests on ten faces, ionisation energies were on average 0.4 eV off in HSE06 and 0.8 in r²SCAN, and up to 1.1 and 1.7 too low (MgO), and seven faces' affinities 0.3 and 0.4 eV off on average, and up to 0.9 and 1.2; the surface energy is untested."}, "notes": ["The band edges are the crystal's own, and leave out the face's states in the gap.", "Layers, chains or molecules can stay where the learned potential left them, with forces under the limit, so the outer atoms' moves are unsure.", "The cut breaks 9.5 Li–O (1.86 to 1.94 Å) bonds per nm², besides 4.7 H···O (1.60 Å) hydrogen bonds, for the two new faces together.", "The slab is bare and stoichiometric. A learned potential (PET-OMat) chose its cut and starting positions, from which r²SCAN+rVV10 relaxed it, with its middle held. A reconstruction may have been missed.", "The remaining notes are on the crystal's structure and ground state.", "The gap in r²SCAN+rVV10 is typically 20 to 30% too narrow, by our tests."], "caution": "Some of these results are doubtful; see the notes after them.", "structure": {"cell": {"a": 4.928, "b": 7.199, "c": 8.564, "beta": 92.77}, "sites": [["Li", "4e", 0.0128, 0.1978, 0.0047], ["H", "4e", 0.3426, 0.6165, 0.2684], ["S", "4e", 0.2901, 0.5164, 0.7887], ["O", "4e", 0.1793, 0.5083, 0.6265], ["O", "4e", 0.1937, 0.1336, 0.3825], ["O", "4e", 0.2506, 0.7001, 0.8582], ["O", "4e", 0.3955, 0.0024, 0.7165]], "relaxed_in": "r²SCAN+rVV10", "starting_structure": "a calculated one from the Materials Project", "slab": {"atoms": 84, "thickness_A": 21.6, "surface_cell": {"a": 4.93, "b": 8.56, "gamma": 87.2}}}, "values": {"surface_energy_J_per_m2": 0.52, "ionisation_energy_eV": 7.86, "electron_affinity_eV": 0.94, "ionisation_energy_hse06_eV": 8.76, "electron_affinity_hse06_eV": 0.52, "gap_at_face_eV": 6.55, "filled_surface_states_above_valence_top_eV": 0.21, "empty_surface_states_below_conduction_bottom_eV": 0.15, "tensile_surface_stress_averaged_over_directions_N_per_m": 0.4, "outer_atoms_move_out_from_slab_middle_A": {"O": -0.13, "Li": -0.54}}, "ground_state": {"method": "r²SCAN+rVV10", "program": "dft", "energy_above_hull_meV_per_atom": 0, "magnetic_order": "none"}, "notes_on_the_results": {"notes": ["Relaxing moves Li atoms by up to 1.4 Å, so the values are of a face that has rearranged, and may no longer end as it was cut.", "The lowest of the face's empty states lies only 1.09 eV under the vacuum level, and so may reach well outside the face.", "The gap is wider than any in our tests, so the band edges may be off by more than in those.", "Another cut of this face gives 0.39 J/m²."]}, "run_times": {"this_property": ["The learned potential PET-OMat, first guess at the structure, which DFT may not use (28 atoms): 18 s on 4 vCPUs (AMD EPYC).", "The learned potential PET-OMat, screening and relaxations of candidate slabs, 4 runs (at most 128 atoms): from 3.5 min (1 face) to 13 min (13 faces) on 16 vCPUs, summing to 24 min.", "r²SCAN+rVV10 relaxation in a fixed cell, 8 runs (cell with vacuum): from 23 s (84 atoms, 6 k-points, 8 steps) to 47 s (84 atoms, 8 k-points, 8 steps) on 16 vCPUs, summing to 4.6 min.", "r²SCAN+rVV10 single point, 15 runs: from 5 s (28 atoms, 45 k-points) to 1.9 min (84 atoms, 15 k-points, cell with vacuum) on 16 vCPUs, summing to 6.7 min.", "r²SCAN+rVV10 single point with band energies, 4 runs (cell with vacuum): from 60 s to 2.3 min (both of those: 84 atoms, 15 k-points, bands at 29 k-points) on 16 vCPUs, summing to 6.6 min.", "r²SCAN+rVV10 single point with band energies, 2 runs (28 atoms, bands at 1 k-point): 6 s (24 k-points) and 7 s (30 k-points) on 4 vCPUs (AMD EPYC).", "HSE06 single point with band energies (28 atoms, 24 k-points, bands at 2 k-points): 25 s on 16 vCPUs (Intel Xeon).", "HSE06 single point, 4 runs (cell with vacuum): from 64 s (56 atoms, 6 k-points) to 1.9 min (84 atoms, 4 k-points) on 16 vCPUs, summing to 5.5 min.", "Together these used 13 vCPU-hours.", "These runs were for 4 cuts of its faces together."]}}